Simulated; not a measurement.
{"series": "The Σ3 (55-1)/(117)[1-10] asymmetric tilt boundary in rock salt crystals", "what_changes": "the crystal", "about": "These values are gathered from the members' own records, and the series may have further members that aren't given here. A pair of members is compared in the methods that have both. The methods disagree on it if two put it in opposite orders, each by more than any stated margin, and it's otherwise too close to tell if one is within that margin. Signs are counted likewise. A percentage is null where the mean size is within the margin. Agreement between methods doesn't show that they're right.", "quantities": [{"quantity": "the boundary's energy, in J/m²"}, {"quantity": "the work of separation, in J/m²"}, {"quantity": "the excess volume, in Å³/Å²", "methods_and_checks": [{"for": ["HfN", "TaC", "TiC", "TiN", "ZrN"], "about": "DFT at 0 K in the DFT code, on the lowest form that a search with potentials found, but for any that was set aside. r²SCAN relaxed it, and PBEsol and RPBE are single points, scaled to their own bulk volumes. The boundary has the crystal's own composition. The parted faces keep the boundary's repeat, with no larger reconstruction, and may keep part of the boundary. A larger repeat or a further search may find a weaker cut. Our energies of conducting compounds' boundaries have no lab check, as we found no usable measurement."}, {"for": ["MgO"], "about": "DFT at 0 K in the DFT code, on the lowest form that a search with potentials found, but for any that was set aside. r²SCAN relaxed it, and HSE06 and PBEsol are single points, scaled to their own bulk volumes. The boundary has the crystal's own composition. The parted faces keep the boundary's repeat, or a small multiple of it, with no larger reconstruction, and may keep part of the boundary. A larger repeat or a further search may find a weaker cut. Too few measurements could be compared to pass or fail our energies of oxides' boundaries. The mean error of r²SCAN was 0.83 J/m² for 2 loosely measured polycrystals, MgO and Al₂O₃ (45% of their size). Two or three ordered boundaries stood for each."}], "members": [{"member": "HfN", "note": "On average its cut runs about 2 Å to one side of the boundary's plane, so one face may keep most or all of the boundary. ", "r²SCAN": 0.66}, {"member": "MgO", "r²SCAN": 0.61}, {"member": "TaC", "note": "Few or none of the search's random starts led straight to this form, so a lower one may well exist. On average its cut runs about 2 Å to one side of the boundary's plane, so one face may keep most or all of the boundary.", "r²SCAN": 0.1}, {"member": "TiC", "r²SCAN": 0.25}, {"member": "TiN", "note": "Few or none of the search's random starts led straight to this form, so a lower one may well exist. ", "r²SCAN": 0.49}, {"member": "ZrN", "note": "Few or none of the search's random starts led straight to this form, so a lower one may well exist. On average its cut runs about 2 Å to one side of the boundary's plane, so one face may keep most or all of the boundary. ", "r²SCAN": 0.56}]}]}